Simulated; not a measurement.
{"formula": "Fe3Sn", "space_group": "P6_3/mmc", "property": "vacancy", "of": {"defect": "Sn vacancy", "charge": 0}, "method": {"name": "r²SCAN supercell, relaxed in a fixed cell", "program": "dft", "known_error": "In 25 pure metals the vacancy's energy was 0.3 eV from the measured one on average and up to 1.1 eV off; no alloy or metallic compound was checked, and of magnetic compounds only two oxides, whose O vacancies were 0.3 and 0.9 eV too high."}, "notes": ["It is in a ferromagnetic supercell of 48 atoms that repeats every 9.5 Å.", "The values leave out spin–orbit coupling.", "The remaining notes are on the crystal's structure and ground state.", "r²SCAN puts the magnetic metals Cr, Fe and Co too low in energy beside many of their compounds, so one that has been made can seem unstable, most of all where that element is among its competing phases. r²SCAN puts grey tin, the reference for Sn, about 0.1 eV per atom too far below white tin, the metal (against the real difference in Mehl et al., arXiv:2010.07168). So a metal's formation energy can be about 0.1 eV too high for each Sn atom, as our fit to measured intermetallics also finds, with a wide scatter. That changes its energy above the hull only where elemental Sn is a competing phase.", "r²SCAN can give a metal moments that are too large, or that the real one lacks, and can choose the wrong order."], "caution": "Some of these results are doubtful; see the notes after them.", "values": {"formation_energy_with_its_atom_put_in_its_element_eV": 2.15, "the_same_with_no_atom_moved_eV": 2.41, "element_as": "grey Sn (space group Fd-3m)", "change_of_net_moment_muB": 0.6}, "structure": {"cell": {"a": 5.484, "c": 4.351}, "sites": [["Fe", "6h", 0.8493, 0.6986, 0.25], ["Sn", "2c", "1/3", "2/3", 0.25]], "relaxed_in": "r²SCAN", "starting_structure": "a measured one from the Crystallography Open Database"}, "ground_state": {"method": "r²SCAN", "program": "dft", "energy_above_hull_meV_per_atom": 64, "magnetic_order": "ferromagnetic"}, "notes_on_the_results": {"notes": ["Relaxing moves the nearest atoms: 12 Fe by 0.09 Å inwards on average.", "The final run's finer k-points lowered the vacancy's energy by 0.09 eV, which is included. A learned potential (PET-OMat) gave DFT its first guess, and found no other low minimum by pushing the atoms around this vacancy.", "The crystal lies above a mixture that has elemental Sn, so Sn's chemical potential in it may be above the element's, which would raise the energy by as much."]}, "run_times": {"this_property": ["The learned potential PET-OMat, relaxations of a supercell with a vacancy (47 atoms, 1 defect position): 24 s on 16 vCPUs (Intel Xeon).", "r²SCAN relaxation in a fixed cell, 2 runs (25 k-points, spin-polarised, 5 steps): 79 s (47 atoms) and 2.1 min (48 atoms) on 16 vCPUs (AMD EPYC).", "r²SCAN single point, 2 runs (8 atoms, spin-polarised): 11 s (150 k-points) and 47 s (1,296 k-points) on 4 vCPUs (AMD EPYC).", "r²SCAN single point, 2 runs (47 atoms, spin-polarised): 42 s (25 k-points) and 3.9 min (6×6×6 k-mesh) on 16 vCPUs (AMD EPYC).", "Together these used 2.3 vCPU-hours.", "Its runs, timed or not, include those on the perfect crystal, but not any shared ones behind its element's energy."]}}